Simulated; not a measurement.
{"formula": "C8H20I4N2Pb", "space_group": "P2_1/c", "property": "refractive index and optical absorption", "method": {"name": "r²SCAN with spin–orbit coupling, by independent particles, with the shift that would give HSE06's gap without the coupling, and without excitons, local fields or phonons", "program": "dft", "known_error": "In our tests it missed 15 measured gaps of compounds of Tl, Pb or Bi by 0.4 eV on average, mostly too low, and eight refractive indices were 4% too high."}, "notes": ["Each transition is smeared by 0.1 eV, which limits how well an onset is placed.", "Local fields would lower the index and the absorption most for light polarised perpendicular to its layers. In our tests on four layered semiconductors, that index less the one within the layers was 0.2 to 0.6 too high, so a large birefringence may be half the real one, and a small one many times too small or of the wrong sign.", "If this is a halide perovskite, its gap with the coupling is far too narrow: in our tests by 0.5 eV with germanium, and in static cubic cells by 1.1 to 2.1 with tin and 1.5 with lead.", "The remaining notes are on the crystal's structure and ground state.", "Without spin–orbit coupling, the gap in r²SCAN+rVV10 of a halide of Tl or Pb is typically about 10% too narrow.", "With spin–orbit coupling a gap in r²SCAN+rVV10 is usually too narrow, so it needn't be nearer the real one than the gap without."], "caution": "Some of these results are doubtful; see the notes after them.", "values": {"refractive_index_at_long_wavelengths": 2.03, "electronic_permittivity": 4.12, "refractive_index_at_589_nm": 2.32, "refractive_index_at_589_nm_by_polarisation": {"perpendicular to the bc plane": 2.14, "along b": 2.41, "along c": 2.41}, "birefringence_at_long_wavelengths": 0.099, "birefringence_at_589_nm": 0.275, "abbe_number": null, "onset_of_direct_absorption_at_1_per_μm_eV": 1.8, "onset_above_band_gap_eV": 0.0, "onset_of_direct_absorption_at_10_per_μm_eV": 2.78, "direct_absorption_at_589_nm_per_μm": 0.84, "efficiency_of_an_ideal_solar_cell_0.5_μm_thick_by_direct_absorption_percent": 22.1}, "structure": {"cell": {"a": 12.09, "b": 8.662, "c": 8.779, "beta": 96.49}, "sites": [["N", "4e", 0.2113, 0.0814, 0.624], ["H", "4e", 0.1275, 0.0608, 0.6184], ["H", "4e", 0.2226, 0.1898, 0.5787], ["H", "4e", 0.2101, 0.5726, 0.9396], ["H", "4e", 0.2409, 0.0834, 0.7394], ["H", "4e", 0.2751, 0.6429, 0.1169], ["H", "4e", 0.3623, 0.1057, 0.4138], ["H", "4e", 0.3768, 0.662, 0.8198], ["H", "4e", 0.4194, 0.1696, 0.6879], ["H", "4e", 0.4467, 0.7186, 0.998], ["H", "4e", 0.4703, 0.5195, 0.2209], ["Pb", "2a", 0, 0, 0], ["C", "4e", 0.2667, 0.5425, 0.0411], ["C", "4e", 0.3781, 0.0111, 0.4972], ["C", "4e", 0.4329, 0.6212, 0.9181], ["C", "4e", 0.4563, 0.0713, 0.6335], ["I", "4e", -0.0032, 0.6854, 0.187], ["I", "4e", 0.2687, 0.0229, 0.0268]], "relaxed_in": "r²SCAN+rVV10", "starting_structure": "a measured one from the Crystallography Open Database"}, "ground_state": {"method": "r²SCAN+rVV10", "program": "dft", "energy_above_hull_meV_per_atom": 44, "magnetic_order": "none"}, "notes_on_the_results": {"notes": ["Every transition is moved up by 0.26 eV, which without the coupling would make the least direct gap 2.71 eV, as in HSE06. The coupling narrows r²SCAN's least direct gap by 0.91 eV, to 1.54 eV, which the shift makes 1.80 eV. It narrows r²SCAN's band gap by 0.91 eV, and the same change turns the 2.71 eV in HSE06 into 1.80 eV.", "The absorption at 589 nm is rough: near that height above the edge, a sum on this k-mesh without the coupling is up to 80% off the converged absorption. The absorption that is given below without the coupling is the converged one.", "Some polarisation reaches 1 per μm at 1.80 eV, and at 2.19 eV all of them do, a spread of 0.39 eV. The first polarisation lies along c and the last perpendicular to the bc plane, 89° apart. In between, the strongest absorption falls back to 0.17 per μm, at 2.02 eV.", "Up to 9 eV, the mean ε₂, smoothed by 0.1 eV, has 5 peaks, of which the lowest in energy and the most prominent are 1.2 at 2.3 eV, 2.9 at 3.5 eV, 2.5 at 4.6 eV and 3.7 at 7.9 eV.", "Light of 589 nm lies above the direct gap, so the index there is the real part of a complex one, which we haven't tested and which can change fast with the wavelength. The mean index rises by 0.0865 from 656 to 486 nm, for an Abbe number of 15.4, which doesn't count, since the crystal absorbs at or near those wavelengths.", "Sunlight (AM1.5G) offers 19.7 mA/cm² above the band gap of 1.80 eV, of which a film 500 nm thick on a mirror, with no reflection at its front, absorbs 16.1. With only the radiative loss of a perfect absorber with that gap, a film's efficiency would be 22.1%.", "Without the coupling, by the same functional and shift, absorption would reach 1 per μm at 2.71 eV, which is at its band gap of 2.71 eV; the spread between polarisations would be 0.76 eV; the index at 589 nm would be 2.10; a film's efficiency would be 8.2%.", "The remaining notes are on the crystal's structure and ground state.", "The ground state's band edges weren't searched for again with spin–orbit coupling, so its gap with that may be too wide."]}, "run_times": {"this_property": ["r²SCAN single point, 2 runs (70 atoms): 11 s (12 k-points) and 21 s (48 k-points) on 16 vCPUs (AMD EPYC).", "r²SCAN single point with band energies, 2 runs (70 atoms, 12 k-points): 16 s (bands at 10 k-points) and 36 s (bands at 49 k-points) on 16 vCPUs (AMD EPYC).", "HSE06 single point with band energies (70 atoms, 8 k-points, bands at 2 k-points): 39 s on 32 vCPUs (AMD EPYC).", "r²SCAN+SOC single point with band energies (70 atoms, 12 k-points, with a search for the band edges over many further k-points): 44 s on 16 vCPUs (AMD EPYC).", "r²SCAN+SOC single point with independent-particle optics (70 atoms, 18 k-points, 144-point k-mesh for the optics, 686 bands): 12 min on 16 vCPUs (AMD EPYC).", "r²SCAN single point with independent-particle optics, 2 runs (70 atoms, 343 bands): 90 s (24 k-points, 12-point k-mesh for the optics, k·p interpolation between the k-points) and 1.9 min (18 k-points, 144-point k-mesh for the optics) on 16 vCPUs (AMD EPYC).", "Together these used 5.2 vCPU-hours."]}}